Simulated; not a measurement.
{"formula": "BaAl2Ge2O8", "space_group": "C2/c", "property": "point defect", "of": {"defect": "Tb on Ba's site"}, "method": {"name": "HSE06 supercell at one k-point, with the atoms held where r²SCAN left them after a search in PBEsol, and corrected for its size, with the 4f electrons of Tb held in the core, as many as Tb³⁺ has", "program": "VASP 6.6.1, with our DFT code for the band gap and the permittivities, and pydefect 0.10.1 for the correction", "known_error": "This sort of defect wasn't checked systematically, but donors' levels deeper than 0.1 eV were 0.3 eV from measured ones on average, and anion vacancies' 0.5 eV; any level at which the 4f shell of Tb gains or loses an electron is missing, and so is any charge that needs one."}, "notes": ["Charges from +1 to −1 were calculated, in a supercell of 104 atoms whose images lie 12.1 Å apart. There, at one mean-value k-point, away from Γ, VASP relaxed ten defect structures with PBEsol, and then, with r²SCAN, the best at each charge that the defect held. A relaxation stops, often at its first step in the second functional, once it is predicted to gain under 4 meV more in the first or 8 meV in the second, and that gain is counted. One that runs out of steps may have up to 50 meV left. The size correction (after Kumagai and Oba) uses a static permittivity of 6.1 to 9.1 by axis.", "The 4f electrons of Tb are held in the core, so any band edge, level or trapping that they would bring is left out.", "The remaining notes are on the crystal's structure and ground state.", "A real form can lie above another if it is made at high pressure or temperature. DFT can also misrank two forms, as r²SCAN puts rutile above anatase, and hcp Co above bcc.", "The gap in r²SCAN is typically 20 to 30% too narrow, by our tests."], "caution": "Some of these results are doubtful; see the notes after them.", "structure": {"cell": {"a": 13.64, "b": 13.405, "c": 8.829, "beta": 100.95}, "sites": [["Ba", "8f", 0.1843, 0.2497, 0.2112], ["Al", "8f", 0.0769, 0.1308, 0.5255], ["Al", "8f", 0.1367, 0.4305, 0.8914], ["Ge", "8f", 0.0769, 0.3677, 0.5228], ["Ge", "8f", 0.1389, 0.0693, 0.8946], ["O", "8f", 0.0518, 0.3742, 0.9916], ["O", "8f", 0.0524, 0.1238, 0.9919], ["O", "8f", 0.1053, 0.2489, 0.4606], ["O", "8f", 0.1226, 0.4408, 0.3889], ["O", "8f", 0.1267, 0.059, 0.3921], ["O", "8f", 0.142, 0.1192, 0.7142], ["O", "8f", 0.1425, 0.3809, 0.7107], ["O", "8f", 0.249, 0.3826, 0.9987]], "relaxed_in": "r²SCAN", "starting_structure": "a measured one from the Crystallography Open Database"}, "values": {"host_band_gap_eV": 5.93, "stable_charges": [1, -1], "transition_levels": [{"charges": "+1/-1", "above_valence_band_eV": 4.58, "below_conduction_band_eV": 1.35}]}, "ground_state": {"method": "r²SCAN", "program": "our DFT code", "energy_above_hull_meV_per_atom": 8, "magnetic_order": "none"}, "notes_on_the_results": {"notes": ["VASP then ran HSE06 on three of the defect's structures and on the perfect cell, with the atoms held. Those are the states that were stable in r²SCAN or might become so, and the hybrid hasn't tested any other charge. The valence-band top is the perfect cell's highest level, moved by r²SCAN's step from its k-point to the true top, and the gap of 5.9 eV is HSE06's by our DFT code.", "As the Fermi level rises through the gap, the defect's charge goes from +1 to −1. (+1/−1) lies 4.58 eV above the valence-band top and 1.35 eV below the conduction-band bottom. It takes more than one electron at once (negative U), and there the charge 0 lies 0.53 eV higher.", "Counting from the valence-band top, the study from r²SCAN's energies, in the same gap, has (+1/0) at 4.22 eV; (0/−1) unsettled at 4.78 eV. That study's energy at a charge of 0 isn't plain r²SCAN's, whose self-interaction tends to spread a carrier. The trapped electron's energy is taken from its orbital, as calculated in the same structure without that carrier. Not all of that study's levels are settled.", "At a charge of +1, it has 9 O at 2.40 to 3.29 Å, where Ba had 9 O at 2.63 to 3.20 Å. At a charge of −1, it has 7 O at 2.02 to 2.95 Å, where Ba had 9 O at 2.63 to 3.20 Å (of which 2 O are now 3.45 to 3.75 Å away), and lies 0.3 Å off the site, and one O atom has moved 1.5 Å towards the defect's site.", "With self-interaction taken out, the study in r²SCAN traps an electron 1.71 eV from the conduction-band bottom, at a charge of 0. Methods can differ by half an eV or more on such a carrier, even on one structure.", "This Tb has its usual valence at a charge of +1, so at −1 the last electrons may be trapped on the host's atoms beside it. Places off the site weren't searched at a charge of +1, and so small an ion may lie lower at one. Only the nearest neighbours are listed, so longer bonds may be left out.", "HSE06 often makes so wide a gap too narrow, by a few tenths of an eV or, in the widest, by over 2 eV, so levels may lie further from one edge or both than is given, and one just inside the true gap may be missed.", "The remaining notes are on the crystal's structure and ground state.", "The crystal lies 8 meV per atom above another structure of this formula, one built by analogy with a form of BaAl₂Si₂O₈, in space group P2_1/c."]}, "run_times": {"this_property": ["Our DFT code, r²SCAN single point (52 atoms, 12 k-points): 11 s on 16 vCPUs (AMD EPYC).", "Our DFT code, HSE06 single point (52 atoms, 8 k-points): 2.9 min on 32 vCPUs (AMD EPYC).", "Our DFT code, r²SCAN single point with band energies (52 atoms, 30 k-points, bands at 4 k-points): 19 s on 16 vCPUs (AMD EPYC).", "Our DFT code, r²SCAN DFPT Γ-point phonons, permittivity and Born charges with their ground state (52 atoms, 12 k-points, further k-points of its own for the field's response): 3.9 min on 16 vCPUs (AMD EPYC).", "pydefect, finite-size charge corrections, 17 runs: 2 to 3 s each on 4 vCPUs, summing to 37 s.", "Its runs, timed or not, include those on the perfect crystal, and the semilocal search for the defect's structures."]}}